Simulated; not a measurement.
{"formula": "Zn7Al3", "space_group": "C2/m", "property": "Bader charges", "method": {"name": "r²SCAN, with Bader's analysis of the density", "program": "our DFT code", "known_error": "In our tests on over 100 crystals, our DFT code's and VASP's mean charges of an element differed by 0.01 e in the median, and by about 0.3 e at most, in perchlorates, where our DFT code's match a calculation with all the electrons."}, "notes": ["Sites are numbered by element in the order of the structure's list, and are given only where an element's atoms differ by 0.05 e or more.", "A Bader charge is not an oxidation state: in a salt it's usually smaller, and in an alloy it also counts how the atoms share the space.", "Our own script averages the atoms' charges, and gives any maximum of the density on a bond between two like atoms of a non-metal or metalloid to those atoms.", "Electrons between the atoms, as in an electride, count as an atom's unless the density has a maximum there."], "structure": {"cell": {"a": 14.019, "b": 3.918, "c": 5.562, "beta": 101.65}, "sites": [["Zn", "2a", 0, 0, 0], ["Zn", "4i", 0.2003, 0, 0.6004], ["Zn", "4i", 0.4005, 0, 0.1994], ["Zn", "4i", 0.3998, 0, 0.6984], ["Al", "2c", 0, 0, 0.5], ["Al", "4i", 0.1984, 0, 0.1012]], "relaxed_in": "r²SCAN", "starting_structure": "a calculated one from the Alexandria database"}, "values": {"mean_charges_e": {"Zn": -0.28, "Al": 0.64}, "charges_of_unlike_sites_e": {"Zn1": -0.26, "Zn2": -0.3, "Zn3": -0.3, "Zn4": -0.24, "Al1": 0.72, "Al2": 0.6}, "mean_basin_volumes_Å3": {"Zn": 15.8, "Al": 13.1}}, "ground_state": {"method": "r²SCAN", "program": "our DFT code", "energy_above_hull_meV_per_atom": 40, "magnetic_order": "none"}, "run_times": {"this_property": ["Our DFT code, r²SCAN single point with Bader charges (10 atoms, 648 k-points): 13 s on 16 vCPUs (AMD EPYC)."]}}